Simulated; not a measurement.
{"formula": "CsLuMnSe3", "space_group": "Cmcm", "property": "magnetic ground state among collinear orders", "method": {"name": "r²SCAN+rVV10", "program": "dft", "known_error": "On insulators without a U in our tests, it told rightly whether a magnet has a net moment or is an antiferromagnet in 124 of 135, missed measured ordered moments by 0.4 μB on average, and gave an order to 9 of 22 that really have none. Its competing phases and elements may have used any of our builds. Put on one zero, their energies agreed within 0.13 meV per atom in nine of ten, but about one magnetic run in fifty ended in another state."}, "notes": ["The moments are spins alone, and a site's is that within a sphere whose radius is about 0.4 of its atom's shortest bond.", "Without a U, the gap in r²SCAN+rVV10 of a compound with moments on an open d shell can be several times too narrow."], "caution": "Some of these results are doubtful; see the notes after them.", "structure": {"cell": {"a": 4.098, "b": 15.82, "c": 10.822}, "sites": [["Cs", "4c", 0, 0.2596, 0.25], ["Lu", "4a", 0, 0, 0], ["Mn", "4c", 0, 0.5409, 0.25], ["Se", "4c", 0, 0.9468, 0.25], ["Se", "8f", 0, 0.3822, 0.551]], "relaxed_in": "r²SCAN+rVV10", "starting_structure": "a calculated one, made by putting other elements into a structure from the Materials Project or the Crystallography Open Database and relaxing it with the learned potential PET-OMat"}, "values": {"magnetic_order": "antiferromagnetic", "kind_of_order_is_decided_in_this_method": true, "net_moment_μB_per_formula_unit": 0.0, "site_moments_μB": {"Mn": [4.11, -4.11]}, "list_of_orders": [{"order": "the ground state's order (spins opposed in all of the Mn–Mn pairs at 4.12 Å, none at 5.58 Å and half at 8.17 Å)", "energy_meV_per_magnetic_atom": -77}, {"order": "spins opposed in all of the Mn–Mn pairs at 4.12 Å, half at 5.58 Å and half at 8.17 Å", "energy_meV_per_magnetic_atom": -66}, {"order": "spins opposed in all of the Mn–Mn pairs at 4.12 Å, all at 5.58 Å and half at 8.17 Å", "energy_meV_per_magnetic_atom": -55}, {"order": "spins opposed in none of the Mn–Mn pairs at 4.12 Å, all at 5.58 Å and none at 8.17 Å", "energy_meV_per_magnetic_atom": -42}, {"order": "parallel spins", "energy_meV_per_magnetic_atom": 0}]}, "ground_state": {"method": "r²SCAN+rVV10", "program": "dft", "energy_above_hull_meV_per_atom": 0}, "notes_on_the_results": {"notes": ["By their coarse meshes of k-points, the list's energies can be several meV off.", "Spins are opposed in all of the Mn–Mn pairs at 4.10 Å and in none at 5.56 Å. The spins form alternating (110) layers, 4.0 Å apart.", "This is the lowest state found from nine collinear starts. The list's distances and energies, per Mn, are from rougher runs with fewer k-points, on the structure relaxed from parallel spins. With the two compared states relaxed and with the full k-points, this state lies 80 meV per Mn below parallel spins. The list leaves out further states, from −42 up."]}}